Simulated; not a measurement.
{"material": "amorphous Si₈₃Zr₁₇ oxynitride with 16% N", "family": "silicate glasses and oxynitrides", "design": {"base": "Si", "second": "Zr", "second_percent": 17, "third": null, "third_percent": 0, "fourth": null, "fourth_percent": 0, "nitrogen": 16}, "nominal_atomic_percent": {"N": 10.39, "O": 54.55, "Si": 29.1, "Zr": 5.96}, "method": "The learned potential PET-MAD-S 1.6 cooled 6 melts of about 98 atoms (starting temperature 4000 to 4500 K) at 88 to 99 K/ps, with its pressure corrected to DFT's, to 45% of their starting temperature, and then to 300 K in a few ps. r²SCAN+rVV10 then relaxed each glass's atoms and volume at 0 K. Springs kept the hot anions from pairing. So fast a quench leaves more disorder than a real glass has, and the composition may really crystallise or unmix. VASP then calculated the cells in r²SCAN+rVV10 at one k-point, without spin. A cell counts as relaxed if no force is over 0.15 eV/Å. A learned potential proposes how the ions follow a strain or a field, and directions in which it slides are pinned. That can leave one cell's modulus a fifth too high. The moduli are Voigt's averages, an upper bound. Neighbours are counted within 1.32 times the cation's usual distance to its three nearest anions, and their means are over the cations. The mean bond length averages each kind of bond's median. The formation energy is from the elements' crystals and molecules, whose runs had their own cutoff and k-meshes, with no correction. The electrons' responses are plain r²SCAN's. The spectrum is of independent electrons on a finer mesh, with the empty bands raised by HSE06's shift. Tauc's line is fitted where α is 30,000 to 200,000 per cm, and no gap is given where it ends well below the cells' lowest transitions. The index is at 633 nm, from ε∞ in a finite field, with that spectrum's dispersion.", "check_against_measurements": {"summary": "Against measurements on dense films and bulk glasses of oxides and oxynitrides, this method's mean error, and its root-mean-square error in a change, were: density 1% low and 5% (45 cases); Young's modulus 18% low and 21% (29 cases); index 1% high and 3% (34 cases); dielectric constant κ 3% low and 37% (76 cases); Tauc gap 13% low and 23% (31 cases, and 1 with no value). Over amorphous materials of all sorts, they were 1% high and 2% for 50 bond lengths, and 1% high and 13% for 53 coordination numbers. No formation energy or thermal conductivity was compared.", "properties": {"density": {"bar": "met", "least_change_taken_as_resolved": "12%"}, "Young's modulus": {"bar": "missed, with an error in a change of 21% (23% among films), against a bar of 11% and 64% for predicting no change", "least_change_taken_as_resolved": "26%"}, "refractive index": {"bar": "missed, with an error in a change of 4.1% among films, against a bar of 3.5% and 19% for predicting no change", "least_change_taken_as_resolved": "7%"}, "dielectric constant κ": {"bar": "missed, with an error in a change of 37% (45% among films), against a bar of 15% and 90% for predicting no change", "least_change_taken_as_resolved": "57%"}, "Tauc gap": {"bar": "missed, with an error in a change of 23%, against a bar of 9% and 39% for predicting no change", "least_change_taken_as_resolved": "26%"}, "mean bond length": {"bar": "missed, with an error in a change of 2.7% among films, against a bar of 2% and 22% for predicting no change", "least_change_taken_as_resolved": "4%"}, "mean coordination number": {"bar": "missed, with an error in a change of 13% (15% among films), against a bar of 10% and 69% for predicting no change", "least_change_taken_as_resolved": "17%"}}}, "density_g_per_cm3": {"mean": 2.851, "standard_error": 0.032, "cells": 6}, "youngs_modulus_gpa": {"mean": 89.194, "standard_error": 3.301, "cells": 6}, "refractive_index": {"mean": 1.676, "standard_error": 0.01, "cells": 4}, "static_dielectric_constant": {"mean": 6.178, "standard_error": 0.087, "cells": 4}, "tauc_gap_ev": {"mean": 4.491, "standard_error": 0.263, "cells": 4}, "mean_coordination": {"mean": 4.254, "standard_error": 0.04, "cells": 6}, "mean_bond_length_angstrom": {"mean": 1.741, "standard_error": 0.009, "cells": 6}, "formation_energy_ev_per_atom": {"mean": -2.7, "standard_error": 0.007, "cells": 6}, "reuss_lower_bound_on_youngs_modulus_gpa": 80.498, "neighbours": {"N": {"Si": {"number": 2.383, "median_distance_angstrom": 1.717}, "Zr": {"number": 0.65, "median_distance_angstrom": 2.188}}, "O": {"Si": {"number": 1.681, "median_distance_angstrom": 1.626}, "Zr": {"number": 0.475, "median_distance_angstrom": 2.054}}, "Si": {"N": {"number": 0.841, "median_distance_angstrom": 1.717}, "O": {"number": 3.165, "median_distance_angstrom": 1.626}}, "Zr": {"N": {"number": 1.114, "median_distance_angstrom": 2.188}, "O": {"number": 4.343, "median_distance_angstrom": 2.054}}}, "spectrum": {"note": "Near and below the gap it includes the defect states that so fast a quench leaves.", "photon_energy_ev": [3.5, 4.0, 4.5, 5.0, 5.5, 6.0, 6.5, 7.0, 7.5], "epsilon_2": [0.002, 0.056, 0.066, 0.112, 0.203, 0.595, 0.737, 1.088, 1.315]}, "notes_on_the_results": {"remarks": ["HSE06's highest filled and lowest empty levels at Γ, which may be a defect's, lie 3.75, 5.11, 4.75, 2.97 eV apart in the cells. It puts the six levels on each side of the gap 1.05 eV further apart, on average, than r²SCAN does.", "Tauc's line is fitted to the cells' mean r²SCAN spectrum of independent electrons, raised by that much, where α is 30,000 to 200,000 cm⁻¹. α first reaches 10,000 cm⁻¹ at 4.95 eV and 100,000 cm⁻¹ at 6.10 eV.", "The cells' own indices are 1.703, 1.677, 1.659, 1.666, and those cells' mean density is 2.868 g/cm³."]}, "run_times": ["melt and quench on the learned potential PET-MAD-S 1.6 (with VASP's single points, to correct its pressure), 6 runs (97 to 100 atoms): 4,090 to 4,851 s each on 4 vCPUs (Intel Xeon).", "r²SCAN+rVV10 relaxation in VASP, 6 runs (97 to 100 atoms): 216 to 1,030 s each on 16 vCPUs (AMD EPYC, Intel Xeon).", "r²SCAN response to a field in VASP, 4 runs (97 to 100 atoms): 835 to 1,590 s each on 16 vCPUs (AMD EPYC, Intel Xeon).", "r²SCAN+rVV10 force constants in VASP, 4 runs (97 to 100 atoms): 468 to 809 s each on 16 vCPUs (AMD EPYC).", "r²SCAN+rVV10 elastic constants in VASP, 6 runs (97 to 100 atoms): 636 to 1,233 s each on 16 vCPUs (AMD EPYC, Intel Xeon).", "HSE06 levels in VASP, 4 runs (97 to 100 atoms): 99 to 171 s each on 16 vCPUs (Intel Xeon).", "r²SCAN optical spectrum in VASP, 4 runs (97 to 100 atoms): 417 to 879 s each on 16 vCPUs (AMD EPYC, Intel Xeon).", "r²SCAN response to a field in VASP (again, by damped steps, as the Born charges had missed their sum rule), 2 runs (97 atoms): 1,877 to 2,568 s each on 16 vCPUs (AMD EPYC, Intel Xeon)."]}